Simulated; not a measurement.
{"material": "amorphous B₁O₀.₃₃N₀.₇₈ on 4H-SiC", "family": "amorphous insulators on GaN and silicon carbide", "design": {"channel": "4H-SiC", "host": "B", "guest": null, "share": 0.4, "nitrogen": 0.7}, "what": "one cell of amorphous B₁O₀.₃₃N₀.₇₈", "formula": "B71N55O24", "method": "Quenched from the melt with the learned potential PET-MAD, which also gave the vibrations, and relaxed with its cell in r²SCAN (our DFT code). The gap with vibrations is from one snapshot, so its difference from the gap at rest is noisy. A gap is at Γ. It passes over one filled level for every 20 anions, and up to as many empty ones that are spread over fewer than ten atoms. The optical permittivity is from r²SCAN in VASP.", "check_against_measurements": {"summary": "Barriers for holes were compared with 18 photoemission values from three groups, mostly of simple oxides on GaN. A change of insulator within one group's values was 0.63 eV off, against 1.03 eV for predicting no change, but among the metal oxides alone it was hardly better than predicting no change. Barriers for electrons failed the same check (1.6 eV off, no better than no change), and oxynitrides, the interface's own dipole and the other properties are unchecked.", "properties": {"barrier for holes": {"bar": "missed, with an error in a change of 0.63 eV, where 0.5 was allowed and predicting no change gives 1.03", "least_change_taken_as_resolved": "0.65 eV"}}, "failed": {"barrier for electrons": "an error in a change of 1.63 eV, against a bar of 0.50 and 1.60 for predicting no change"}}, "known_limit": "Against 12 measured cases on GaN and SiC, ten of this method's conduction edges were within about 0.8 eV, as often high as low. MgO's was about 3 eV too low, and that of an oxide of Al and Ti 1.5 eV too high. So a change in the barrier for electrons between insulators was no better than predicting none.", "caveats": ["By our own rule, a cell is partly crystallised if its cations' strongest Bragg peak is over half a perfect crystal's. Glassy ones have 0.15 to 0.4 of it, and some lie between.", "The hybrid's gaps of these glasses can miss those of real films by about 2 eV either way. Silica's is 9.9 eV against a measured 8.9 (Afanas'ev and Stesmans, 2000), and MgO's barriers on GaN are 2.3 eV for holes and 0.1 for electrons, against a measured 1.2 and 2.8 (Supardan and colleagues, 2019)."], "quench_ps": 13.8, "partly_crystallised": false, "density_g_cm3": 1.722, "optical_permittivity_zz": 2.784, "gap_ev": {"r2scan": 3.884, "hse06": 4.762, "dielectric_dependent_pbe0": 6.519, "dielectric_dependent_pbe0_with_vibrations": 6.305}, "cations": {"B": {"anions_around": 2.944, "median_bond_angstrom": 1.44}}, "largest_force_left_ev_angstrom": 0.06, "structure_from_learned_potential": {"lattice_angstrom": [[12.247, 0.0, 0.0], [0.0, 12.247, 0.0], [0.0, 0.0, 12.247]], "sites_fractional": [["B", 0.9426, 0.4459, 0.402], ["B", 0.3, 0.026, 0.3963], ["B", 0.8971, 0.0442, 0.7911], ["N", 0.0715, 0.3995, 0.744], ["B", 0.4675, 0.1122, 0.1291], ["B", 0.9266, 0.893, 0.0743], ["B", 0.8429, 0.7181, 0.0332], ["N", 0.9504, 0.1485, 0.7758], ["O", 0.0156, 0.6807, 0.8859], ["O", 0.4391, 0.3991, 0.8325], ["N", 0.9643, 0.853, 0.561], ["B", 0.235, 0.2108, 0.4489], ["B", 0.4795, 0.5589, 0.5554], ["B", 0.2403, 0.8263, 0.4079], ["B", 0.0513, 0.3675, 0.6335], ["B", 0.5026, 0.5635, 0.252], ["B", 0.0798, 0.5256, 0.4941], ["O", 0.5208, 0.6916, 0.9383], ["N", 0.5405, 0.0242, 0.1251], ["N", 0.8993, 0.198, 0.9729], ["B", 0.6425, 0.5848, 0.6764], ["B", 0.7965, 0.3275, 0.3896], ["N", 0.402, 0.0098, 0.4543], ["B", 0.3068, 0.7938, 0.6158], ["O", 0.576, 0.507, 0.3147], ["B", 0.016, 0.068, 0.4974], ["N", 0.7196, 0.9175, 0.1958], ["N", 0.8566, 0.6112, 0.9837], ["N", 0.4947, 0.5506, 0.1362], ["B", 0.9126, 0.915, 0.6272], ["N", 0.2693, 0.3549, 0.72], ["B", 0.47, 0.0981, 0.4906], ["O", 0.0906, 0.4328, 0.5527], ["N", 0.7006, 0.5482, 0.0994], ["N", 0.8706, 0.0077, 0.8982], ["B", 0.3341, 0.6671, 0.2654], ["O", 0.5124, 0.8672, 0.0064], ["O", 0.2924, 0.6164, 0.8287], ["B", 0.2922, 0.735, 0.833], ["B", 0.3859, 0.35, 0.7499], ["N", 0.1267, 0.7902, 0.4426], ["B", 0.9749, 0.0248, 0.2016], ["N", 0.5954, 0.5881, 0.7885], ["B", 0.4576, 0.7838, 0.9546], ["B", 0.9431, 0.383, 0.2113], ["B", 0.7249, 0.6325, 0.1889], ["N", 0.578, 0.5815, 0.5836], ["B", 0.9501, 0.2591, 0.4992], ["B", 0.2241, 0.3593, 0.9594], ["B", 0.6722, 0.1804, 0.3121], ["N", 0.2068, 0.446, 0.8888], ["N", 0.5444, 0.789, 0.7703], ["B", 0.3009, 0.2515, 0.1139], ["O", 0.256, 0.3018, 0.2065], ["N", 0.4192, 0.2762, 0.6592], ["N", 0.8633, 0.8308, 0.9956], ["B", 0.8107, 0.3918, 0.8913], ["B", 0.5481, 0.9983, 0.6465], ["B", 0.7744, 0.0097, 0.2506], ["B", 0.283, 0.5358, 0.9025], ["N", 0.3936, 0.1828, 0.1241], ["N", 0.1769, 0.5823, 0.4631], ["B", 0.3054, 0.3132, 0.3031], ["B", 0.0906, 0.8784, 0.1841], ["N", 0.3127, 0.8362, 0.5145], ["N", 0.7413, 0.8661, 0.8275], ["B", 0.1803, 0.4034, 0.7789], ["O", 0.0242, 0.0787, 0.6089], ["B", 0.9918, 0.1682, 0.6685], ["B", 0.8021, 0.5274, 0.7608], ["B", 0.0495, 0.8687, 0.4843], ["B", 0.2833, 0.8729, 0.1481], ["N", 0.951, 0.1558, 0.4436], ["O", 0.9784, 0.6712, 0.2737], ["N", 0.853, 0.9814, 0.6967], ["N", 0.7356, 0.4595, 0.8322], ["B", 0.3988, 0.9187, 0.5296], ["B", 0.8788, 0.1358, 0.3564], ["O", 0.2441, 0.9338, 0.3514], ["B", 0.3875, 0.5719, 0.0883], ["N", 0.3768, 0.5345, 0.5286], ["B", 0.8808, 0.296, 0.0477], ["B", 0.6297, 0.0012, 0.193], ["N", 0.1864, 0.8178, 0.1505], ["N", 0.4637, 0.2132, 0.4662], ["N", 0.065, 0.9803, 0.4418], ["B", 0.1747, 0.6902, 0.4083], ["N", 0.9958, 0.2697, 0.6053], ["B", 0.7939, 0.5144, 0.0339], ["O", 0.3546, 0.7905, 0.9189], ["N", 0.9598, 0.4645, 0.2843], ["N", 0.3432, 0.7747, 0.7163], ["B", 0.4878, 0.2671, 0.3655], ["N", 0.5674, 0.4738, 0.9603], ["N", 0.4679, 0.9118, 0.6243], ["N", 0.898, 0.3394, 0.8283], ["O", 0.2446, 0.3098, 0.3981], ["O", 0.6446, 0.7253, 0.2022], ["N", 0.895, 0.3489, 0.4458], ["N", 0.8169, 0.7196, 0.1551], ["N", 0.222, 0.1091, 0.3857], ["B", 0.7228, 0.8008, 0.1849], ["O", 0.7567, 0.5799, 0.6749], ["B", 0.9295, 0.7377, 0.1997], ["N", 0.5315, 0.1008, 0.5919], ["B", 0.4553, 0.4603, 0.929], ["N", 0.9178, 0.5365, 0.793], ["B", 0.7478, 0.9468, 0.7382], ["B", 0.9207, 0.2281, 0.8598], ["B", 0.1184, 0.7106, 0.9132], ["O", 0.7242, 0.4022, 0.3641], ["N", 0.6782, 0.0755, 0.2711], ["N", 0.2632, 0.724, 0.3407], ["O", 0.1604, 0.6701, 0.0127], ["B", 0.9035, 0.0771, 0.992], ["O", 0.4268, 0.6225, 0.3082], ["N", 0.8812, 0.0522, 0.2756], ["O", 0.779, 0.2141, 0.3578], ["N", 0.8219, 0.3955, 0.0064], ["O", 0.4168, 0.3295, 0.3087], ["N", 0.9781, 0.5514, 0.4423], ["B", 0.9661, 0.4258, 0.7922], ["N", 0.3762, 0.9163, 0.1428], ["B", 0.6849, 0.4997, 0.3227], ["N", 0.9228, 0.2966, 0.1556], ["B", 0.551, 0.6842, 0.8318], ["O", 0.1794, 0.7692, 0.8431], ["B", 0.215, 0.7057, 0.102], ["O", 0.242, 0.215, 0.5626], ["N", 0.6352, 0.9666, 0.7168], ["B", 0.8216, 0.8961, 0.9076], ["B", 0.9715, 0.576, 0.3248], ["N", 0.3678, 0.518, 0.9858], ["N", 0.938, 0.0105, 0.0849], ["N", 0.0839, 0.989, 0.2336], ["B", 0.6318, 0.5027, 0.863], ["B", 0.3002, 0.2788, 0.6342], ["N", 0.3076, 0.6454, 0.1492], ["B", 0.2796, 0.5538, 0.4973], ["B", 0.1375, 0.0089, 0.3483], ["B", 0.4729, 0.9304, 0.0874], ["N", 0.248, 0.2755, 0.0149], ["B", 0.4844, 0.2116, 0.5872], ["B", 0.9331, 0.6075, 0.8877], ["O", 0.7542, 0.5795, 0.2901], ["B", 0.6311, 0.8657, 0.782], ["B", 0.4546, 0.8237, 0.7043], ["B", 0.589, 0.5221, 0.0667], ["O", 0.5886, 0.2488, 0.3161], ["N", 0.9835, 0.8294, 0.1576]]}, "structure_after_r2scan": {"lattice_angstrom": [[12.48, 0.416, -0.084], [0.416, 11.935, -0.336], [-0.084, -0.336, 12.465]], "sites_fractional": [["B", 0.9484, 0.4506, 0.404], ["B", 0.2897, 0.0094, 0.397], ["B", 0.8956, 0.0378, 0.79], ["N", 0.0829, 0.394, 0.746], ["B", 0.4455, 0.1243, 0.1423], ["B", 0.9247, 0.8925, 0.0731], ["B", 0.8398, 0.7245, 0.0348], ["N", 0.9515, 0.1392, 0.7757], ["O", 0.0191, 0.679, 0.9003], ["O", 0.4564, 0.3907, 0.8238], ["N", 0.9528, 0.8493, 0.5449], ["B", 0.2334, 0.2052, 0.45], ["B", 0.491, 0.5499, 0.5585], ["B", 0.2339, 0.8102, 0.4116], ["B", 0.0561, 0.3619, 0.6369], ["B", 0.509, 0.5636, 0.2434], ["B", 0.0907, 0.5159, 0.499], ["O", 0.5119, 0.6973, 0.9353], ["N", 0.5192, 0.0306, 0.1454], ["N", 0.9056, 0.1966, 0.9718], ["B", 0.6479, 0.5817, 0.6804], ["B", 0.8046, 0.3415, 0.3957], ["N", 0.3935, 0.99, 0.4489], ["B", 0.3032, 0.7884, 0.6154], ["O", 0.5874, 0.5122, 0.3027], ["B", 0.0059, 0.0612, 0.4958], ["N", 0.7141, 0.9362, 0.1903], ["N", 0.8584, 0.6151, 0.9835], ["N", 0.5039, 0.5514, 0.129], ["B", 0.9032, 0.9132, 0.6163], ["N", 0.2803, 0.3593, 0.7177], ["B", 0.4621, 0.078, 0.4774], ["O", 0.092, 0.4229, 0.557], ["N", 0.7044, 0.5588, 0.0933], ["N", 0.8714, 0.0055, 0.8957], ["B", 0.3316, 0.6535, 0.263], ["O", 0.4909, 0.8776, 0.0139], ["O", 0.3148, 0.6135, 0.8239], ["B", 0.2935, 0.7341, 0.8275], ["B", 0.3965, 0.3468, 0.743], ["N", 0.1269, 0.7755, 0.451], ["B", 0.9706, 0.0285, 0.2011], ["N", 0.5992, 0.5861, 0.7886], ["B", 0.4445, 0.7927, 0.9546], ["B", 0.9345, 0.3841, 0.2143], ["B", 0.7246, 0.6453, 0.1843], ["N", 0.5869, 0.5748, 0.5865], ["B", 0.9494, 0.2612, 0.5051], ["B", 0.2181, 0.3812, 0.9631], ["B", 0.6702, 0.2055, 0.3189], ["N", 0.214, 0.4587, 0.8844], ["N", 0.5412, 0.7911, 0.7732], ["B", 0.2827, 0.2801, 0.1239], ["O", 0.2493, 0.3407, 0.2181], ["N", 0.4246, 0.2682, 0.6496], ["N", 0.8554, 0.8354, 0.9969], ["B", 0.8264, 0.3938, 0.8922], ["B", 0.5471, 0.9796, 0.6317], ["B", 0.771, 0.032, 0.2357], ["B", 0.2976, 0.5378, 0.8973], ["N", 0.3705, 0.1984, 0.1303], ["N", 0.1887, 0.5643, 0.4727], ["B", 0.2991, 0.3249, 0.3131], ["B", 0.0871, 0.8734, 0.1816], ["N", 0.3075, 0.826, 0.5155], ["N", 0.7366, 0.8728, 0.8278], ["B", 0.1902, 0.4069, 0.7778], ["O", 0.013, 0.0691, 0.6059], ["B", 0.9863, 0.1631, 0.6695], ["B", 0.8097, 0.5267, 0.765], ["B", 0.0443, 0.8592, 0.4793], ["B", 0.2782, 0.8702, 0.1629], ["N", 0.9432, 0.1541, 0.4475], ["O", 0.9736, 0.6774, 0.2789], ["N", 0.8464, 0.9747, 0.6978], ["N", 0.7488, 0.4587, 0.8323], ["B", 0.3922, 0.9045, 0.5269], ["B", 0.8736, 0.1418, 0.3585], ["O", 0.2331, 0.9162, 0.3546], ["B", 0.3968, 0.5677, 0.0825], ["N", 0.392, 0.5236, 0.5292], ["B", 0.8831, 0.2969, 0.0486], ["B", 0.6213, 0.0221, 0.1924], ["N", 0.1862, 0.8128, 0.1514], ["N", 0.4534, 0.1953, 0.4565], ["N", 0.0575, 0.9708, 0.4375], ["B", 0.1788, 0.67, 0.4148], ["N", 0.9914, 0.2687, 0.6123], ["B", 0.7981, 0.5215, 0.0302], ["O", 0.3442, 0.8008, 0.9145], ["N", 0.9529, 0.4681, 0.288], ["N", 0.3426, 0.775, 0.7147], ["B", 0.4797, 0.2692, 0.3759], ["N", 0.5799, 0.4739, 0.9529], ["N", 0.4636, 0.8992, 0.6189], ["N", 0.9182, 0.3386, 0.8359], ["O", 0.2405, 0.3041, 0.4008], ["O", 0.6441, 0.7454, 0.1967], ["N", 0.9043, 0.356, 0.4474], ["N", 0.8165, 0.7291, 0.1549], ["N", 0.2129, 0.0992, 0.3908], ["B", 0.7209, 0.8161, 0.1827], ["O", 0.7604, 0.5792, 0.6823], ["B", 0.9289, 0.7403, 0.1994], ["N", 0.5318, 0.08, 0.5734], ["B", 0.4706, 0.457, 0.9202], ["N", 0.9232, 0.5363, 0.7962], ["B", 0.7443, 0.9414, 0.7343], ["B", 0.9307, 0.2229, 0.8626], ["B", 0.124, 0.7041, 0.9102], ["O", 0.7384, 0.4243, 0.3688], ["N", 0.6772, 0.1097, 0.2514], ["N", 0.2548, 0.7015, 0.3407], ["O", 0.1774, 0.6667, 0.0031], ["B", 0.9065, 0.0753, 0.9901], ["O", 0.4286, 0.6171, 0.3032], ["N", 0.8764, 0.0614, 0.2705], ["O", 0.7777, 0.227, 0.3665], ["N", 0.8302, 0.3997, 0.0055], ["O", 0.4085, 0.3362, 0.3225], ["N", 0.9949, 0.5525, 0.4424], ["B", 0.9789, 0.4223, 0.7965], ["N", 0.369, 0.9115, 0.1648], ["B", 0.6929, 0.5152, 0.3175], ["N", 0.9135, 0.2943, 0.1586], ["B", 0.5477, 0.6862, 0.8331], ["O", 0.1762, 0.7555, 0.8351], ["B", 0.2212, 0.6998, 0.0981], ["O", 0.2453, 0.2147, 0.5616], ["N", 0.6349, 0.9498, 0.7], ["B", 0.8181, 0.8983, 0.907], ["B", 0.9763, 0.5809, 0.3287], ["N", 0.3812, 0.5139, 0.9784], ["N", 0.937, 0.0117, 0.0843], ["N", 0.077, 0.9864, 0.2351], ["B", 0.6422, 0.5016, 0.86], ["B", 0.3066, 0.2779, 0.6299], ["N", 0.3117, 0.6367, 0.1463], ["B", 0.2929, 0.5367, 0.5028], ["B", 0.1288, 0.9987, 0.3498], ["B", 0.4575, 0.933, 0.1057], ["N", 0.225, 0.3044, 0.0295], ["B", 0.4837, 0.195, 0.5743], ["B", 0.9373, 0.6099, 0.8919], ["O", 0.7531, 0.5957, 0.2844], ["B", 0.6295, 0.8612, 0.777], ["B", 0.4515, 0.82, 0.703], ["B", 0.5981, 0.5252, 0.0602], ["O", 0.5875, 0.2737, 0.3505], ["N", 0.984, 0.8238, 0.1516]]}, "run_times": ["r²SCAN and HSE06 on the channel's crystal in our DFT code (8 atoms): 8 s on 16 vCPUs (Intel Xeon).", "melt, quench and vibrations of the glass with PET-MAD, 6 runs (150 atoms): 3,141 to 7,347 s each on 4 vCPUs (AMD EPYC).", "r²SCAN relaxation of the glass in our DFT code, 6 runs (150 atoms): 185 to 853 s each on 16 vCPUs (AMD EPYC, Intel Xeon).", "levels of the glass in our DFT code, once with HSE06 and twice with dielectric-dependent PBE0, 6 runs (150 atoms): 237 to 1,122 s each on 16 vCPUs (AMD EPYC, Intel Xeon).", "melt and quench of the insulator on the channel with PET-MAD, 10 runs (320 atoms): 1,036 to 2,466 s each on 16 vCPUs (AMD EPYC).", "r²SCAN relaxation of the stack in our DFT code, 10 runs (416 atoms): 170 to 564 s each on 16 vCPUs (AMD EPYC, Intel Xeon)."]}